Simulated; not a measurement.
{"formula": "Cr4OF11", "space_group": "C2", "property": "relaxed structure and formation energy", "method": {"name": "r²SCAN+U (U = 1 eV on Cr)", "program": "dft", "known_error": "On oxides and halides with a U in our tests, it missed measured formation enthalpies by 0.03 eV per atom and volumes by 1% on average. Its competing phases and elements may have used any of our builds. Put on one zero, their energies agreed within 0.13 meV per atom in nine of ten, but about one magnetic run in fifty ended in another state."}, "notes": ["A learned potential took the relaxation's first steps, and DFT finished it. No distortion of lower symmetry was looked for, except any that an order of spins or orbitals brings, so the crystal may be unstable against one.", "The hull is built from a list of measured and predicted phases of these elements, in the same method. Most of those were relaxed by a learned potential and then loosely by DFT, which in a few left the potential's cell as it was.", "The energies of the metals with a U, and of O₂, F₂ and Cl₂, each have a shift that is fitted to measured formation enthalpies.", "In our tests on fluorides of Cr and Co, the method favoured the metal's higher valence by about 0.2 eV per metal atom, which bears on the energy above the hull.", "A label such as Cr1 counts that element's sites, in the structure's order.", "The formation energy is relative to Cr's fitted energy, O₂'s fitted energy and F₂'s fitted energy.", "The relaxed crystal is itself among the listed phases, one from the Materials Project.", "In our tests on five chlorides and bromides, the gap in r²SCAN with a U was up to 1.5 eV too narrow. We have tested no fluoride, whose gap may be several eV too narrow.", "r²SCAN+U can choose the wrong magnetic order, or give one to a crystal that really has none."], "caution": "Some of these results are doubtful; see the notes after them.", "values": {"formation_energy_eV_per_atom": -2.893, "energy_above_hull_meV_per_atom": 28, "band_gap_eV": 1.06, "density_g_per_cm3": 3.93, "volume_Å3_per_atom": 11.44, "magnetic_order": "ferromagnetic", "kind_of_order_is_decided_in_this_method": false, "net_moment_μB_per_formula_unit": 11.0, "dimensions_of_bonding": 3, "is_polar": true, "nearest_neighbours_Å": {"Cr–O": 1.78, "Cr–F": 1.9}, "neighbours": {"Cr1": "1 O at 1.78 Å and 5 F at 1.90 to 1.96 Å [CrOF₅ octahedron, angles 86 to 94°]", "Cr2": "6 F (1 at 1.90, 3 at 1.91 and 2 at 1.92 Å) [CrF₆ octahedron]", "O": "2 Cr at 1.78 Å (138° apart)", "F1, F2, F3, F4, F5 and F6": "2 Cr at 1.90 to 1.96 Å (139 to 142° apart)"}, "shortest_distances_of_other_pairs_Å": {"Cr–Cr": 3.33}, "lowest_mixture_of_other_formulas": [{"formula": "CrF3", "space_group": "R-3c", "share_of_atoms": 0.917, "formation_energy_eV_per_atom": -3.044, "structure_is_from": "the Materials Project"}, {"formula": "Cr5O12", "space_group": "Pbcn", "share_of_atoms": 0.071, "formation_energy_eV_per_atom": -1.84, "structure_is_from": "the Materials Project"}, {"formula": "O2", "share_of_atoms": 0.013}], "energy_above_that_mixture_meV_per_atom": 28}, "structure": {"cell": {"a": 9.2, "b": 4.928, "c": 8.45, "beta": 107.16}, "sites": [["Cr", "4c", 0.1173, 0, 0.8832], ["Cr", "4c", 0.1266, 0.4956, 0.3734], ["O", "2a", 0, 0.1302, 0], ["F", "2b", 0, 0.6261, 0.5], ["F", "4c", 0.0006, 0.1794, 0.3133], ["F", "4c", 0.0011, 0.6799, 0.1815], ["F", "4c", 0.2467, 0.8687, 0.7528], ["F", "4c", 0.2496, 0.3122, 0.5655], ["F", "4c", 0.2498, 0.8099, 0.0656]], "relaxed_in": "r²SCAN+U (U = 1 eV on Cr)", "before_relaxation": {"source": "a calculated one from the Alexandria database", "space_group": "C2", "cell": {"a": 9.367, "b": 5.093, "c": 8.739, "beta": 107.39}, "sites": [["Cr", "4c", 0.118, 0, 0.8825], ["Cr", "4c", 0.1266, 0.4965, 0.3734], ["O", "2a", 0, 0.1246, 0], ["F", "2b", 0, 0.6168, 0.5], ["F", "4c", 0.0009, 0.1858, 0.3082], ["F", "4c", 0.0017, 0.6863, 0.1868], ["F", "4c", 0.2467, 0.8788, 0.7528], ["F", "4c", 0.2494, 0.3076, 0.5602], ["F", "4c", 0.2491, 0.8054, 0.0608]]}}, "notes_on_the_results": {"notes": ["Through its 1 O and 5 F, Cr1 shares corners with 6 Cr (Cr–O/F–Cr 138 to 142°). Through its 6 F, Cr2 shares corners with 6 Cr (Cr–F–Cr 139 to 142°).", "Another structure of this formula, one from the Materials Project in space group P2, lies 3 meV per atom above the crystal, which counts as a tie, and has nearly the same volume.", "The magnetic order is undecided, since the runs disagree on how the lowest states rank.", "Occupations of the d shells' natural orbitals, out of 1 for each spin, with U = 1 eV on Cr: Cr1, majority 0.97, 0.96, 0.79, 0.34, 0.25 and minority 0.24, 0.20, 0.11 × 2, 0.09; Cr2, majority 0.97 × 3, 0.24, 0.23 and minority 0.19 × 2, 0.08 × 3.", "The electrons with a U may settle in several states, and this is the lowest that a search found in this cell.", "Whether the band gap is direct is left open, since the calculated cell is nearly 2 copies of a smaller one, whose bands it folds together."]}, "run_times": {"relaxation_and_ground_state": ["The learned potential PET-OMat, first guess at the structure, which DFT may not use (16 atoms): 12 s on 4 vCPUs (AMD EPYC).", "r²SCAN+U single point, 22 runs: from 13 s (16 atoms, 32 k-points, light settings) to 28 s (32 atoms, 16 k-points, spin-polarised, light settings) on 4 vCPUs (AMD EPYC), summing to 7.4 min.", "r²SCAN+U single point, 4 runs (spin-polarised): from 10 s (32 atoms, 16 k-points, light settings) to 32 s (16 atoms, 224 k-points) on 16 vCPUs (AMD EPYC), summing to 75 s.", "r²SCAN+U relaxation, 2 runs (16 atoms, spin-polarised): 22 s (64 k-points, 7 steps) and 58 s (96 k-points, 10 steps) on 16 vCPUs (AMD EPYC).", "r²SCAN+U search for the lowest filling of the orbitals (16 atoms, 15 k-points, spin-polarised, light settings): 38 s on 4 vCPUs (AMD EPYC).", "r²SCAN+U single point with band energies, 2 runs (16 atoms, 240 k-points, spin-polarised): 29 s (bands at 46 k-points) and 35 s (bands at 103 k-points) on 16 vCPUs (AMD EPYC).", "Together these used 91 vCPU-minutes."]}}